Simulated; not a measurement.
{"formula": "Sr2MnO3F", "space_group": "P4/nmm", "property": "lattice thermal conductivity", "of": {"temperature_K": 300}, "method": {"name": "the phonons' Boltzmann equation with three-phonon, four-phonon and isotope scattering but none by spins, and wave-like tunnelling between branches, on forces from r²SCAN+U", "program": "The DFT code, phono3py 4.13 and FourPhonon 1.3, with our own scripts for the force constants", "known_error": "In our test of r²SCAN near 300 K on 7 crystals with such strongly damped phonons, it was typically a factor of 1.4 from the measured value, and mostly too low. None of those was a metal or a magnet, or held hydrogen."}, "notes": ["The crystal is taken as perfectly ordered, and any mixing of its elements on one kind of site, as in a solid solution, would usually lower the conductivity, and greatly if their masses differ widely.", "The conductivity is a mean over directions, for the perfect lattice as it is at 0 K, whether or not that survives to this temperature.", "The force constants were fitted to the forces in 38 randomly displaced supercells, with Born charges found by perturbation theory with PBEsol+U, on the crystal as relaxed in that, with a U of 3.9 eV on Mn.", "The strongest bonds set the cubic forces' share, which says little of a loosely held atom.", "The carriers' medians are weighted by the heat that each mode carries, and that of the free path needn't be the product of the other two. These medians follow whichever modes still carry the heat, so more scattering can raise them.", "The carriers' speed along a direction is only its part that way, and the figures that name no direction are of the mean.", "Branches are counted from the lowest at each wavevector.", "The phonons' mesh has 507 wavevectors, and a listed mode's share of the heat is that of all its equivalent wavevectors together. The modes nearest Γ also stand for the longer waves that the mesh misses, so their shares, and those of the lowest frequencies, depend on the mesh. The four-phonon rates are sampled at random, so the lifetime and share of a mode that is scattered mostly that way can be far off.", "Tunnelling between branches is in the conductivity, and is left out of the shares of the heat and of the medians.", "An element's sites are numbered in the order in which the structure lists them.", "The heat capacity and the diffusivity too are the vibrations' alone.", "Wavevectors q are in the reciprocal axes of the conventional cell.", "The remaining notes are on the crystal's structure and ground state.", "In our tests on oxides, the gap in r²SCAN with a U missed measured ones by 0.5 eV on average, and was about as often too wide as too narrow.", "r²SCAN+U can choose the wrong magnetic order, or give one to a crystal that really has none."], "caution": "Some of these results are doubtful; see the notes after them.", "structure": {"origin_choice": 2, "cell": {"a": 3.779, "c": 13.513}, "sites": [["Sr", "2c", 0.25, 0.25, 0.0989], ["Sr", "2c", 0.25, 0.25, 0.3783], ["Mn", "2c", 0.25, 0.25, 0.7662], ["O", "2c", 0.25, 0.25, 0.9172], ["O", "4f", 0.75, 0.25, 0.2558], ["F", "2c", 0.25, 0.25, 0.5632]], "relaxed_in": "r²SCAN+U (U = 1.7 eV on Mn)", "starting_structure": "a calculated one from the Open Quantum Materials Database"}, "values": {"conductivity_W_per_m_K": 3.0, "conductivity_by_axis_W_per_m_K": {"a": 3.6, "b": 3.6, "c": 1.7}, "isotopically_pure_conductivity_W_per_m_K": 3.0, "conductivity_in_100_nm_grains_W_per_m_K": 2.5, "conductivity_by_axis_within_one_100_nm_grain_W_per_m_K": {"a": 3.1, "b": 3.1, "c": 1.3}, "frequency_below_which_heat_is_carried_in_100_nm_grains_cm-1": {"50%": 99, "90%": 378}, "percent_of_heat_by_the_lowest_three_branches_in_100_nm_grains": 41, "lattice_thermal_diffusivity_mm2_per_s": 1.2, "isochoric_heat_capacity_MJ_per_m3_K": 2.54, "heat_carriers": {"median_free_path_nm": 7.7, "median_speed_km_per_s": 3.2, "median_lifetime_ps": 2.8, "percent_of_heat_capacity_that_carries_half_the_heat": 1.4}, "heat_carriers_along_the_best_direction": {"median_speed_km_per_s": 2.4, "median_lifetime_ps": 1.8, "percent_of_heat_capacity_that_carries_half_the_heat": 1.2}, "heat_carriers_along_the_worst_direction": {"median_speed_km_per_s": 2.4, "median_lifetime_ps": 8.5, "percent_of_heat_capacity_that_carries_half_the_heat": 0.12}, "frequency_below_which_heat_is_carried_cm-1": {"50%": 74, "90%": 373}, "percent_of_heat_by_frequency_cm-1": {"0 to 100": 59, "100 to 200": 11, "200 to 300": 11, "300 to 400": 12, "400 to 500": 2, "500 to 600": 4, "over 600": 2}, "percent_of_heat_by_branch": {"1": 17, "2": 19, "3": 15, "4": 4, "5": 5, "6": 1, "7 to 42": 39}, "modes_that_carry_the_most_heat": [{"branch": 3, "at": "q = (1/13, 0, 0)", "equivalent_wavevectors": 4, "frequency_cm-1": 43, "speed_km_per_s": 6.1, "lifetime_ps": 17, "percent_of_heat": 7.0}, {"branch": 3, "at": "q = (0, 0, 1/3)", "equivalent_wavevectors": 2, "frequency_cm-1": 48, "speed_km_per_s": 5.7, "lifetime_ps": 17, "percent_of_heat": 4.1}, {"branch": 2, "at": "q = (1/13, 0, 1/3)", "equivalent_wavevectors": 8, "frequency_cm-1": 38, "speed_km_per_s": 3.4, "lifetime_ps": 15, "percent_of_heat": 4.0}, {"branch": 2, "at": "q = (1/13, 1/13, 0)", "equivalent_wavevectors": 4, "frequency_cm-1": 34, "speed_km_per_s": 3.4, "lifetime_ps": 30, "percent_of_heat": 3.5}, {"branch": 1, "at": "q = (1/13, 0, 0)", "equivalent_wavevectors": 4, "frequency_cm-1": 21, "speed_km_per_s": 3.2, "lifetime_ps": 23, "percent_of_heat": 2.6}, {"branch": 2, "at": "q = (1/13, 0, 0)", "equivalent_wavevectors": 4, "frequency_cm-1": 27, "speed_km_per_s": 3.8, "lifetime_ps": 16, "percent_of_heat": 2.6}, {"branch": 1, "at": "q = (1/13, 0, 1/3)", "equivalent_wavevectors": 8, "frequency_cm-1": 35, "speed_km_per_s": 3.3, "lifetime_ps": 7.5, "percent_of_heat": 1.9}, {"branch": 2, "at": "q = (1/13, 1/13, 1/3)", "equivalent_wavevectors": 8, "frequency_cm-1": 44, "speed_km_per_s": 3.2, "lifetime_ps": 9.5, "percent_of_heat": 1.9}], "heat_capacity_weighted_anharmonic_linewidth_percent_of_frequency": 5.2, "that_linewidth_without_four_phonon_scattering_percent": 3.1, "cubic_forces_at_classical_thermal_displacements_percent_of_harmonic": 16, "four_phonon_percent_of_heat_carrying_phonons_scattering": 18, "tunnelling_percent_of_conductivity": 16}, "ground_state": {"method": "r²SCAN+U", "program": "dft", "energy_above_hull_meV_per_atom": 27, "magnetic_order": "antiferromagnetic", "kind_of_order_is_decided_in_this_method": false}, "notes_on_the_results": {"notes": ["The forces are those of the antiferromagnetic state that was calculated, at 0 K. Its spins or orbitals then have less symmetry than the crystal, so the fit averages the force constants over their domains, and misses the harmonic forces by 1.9%. Heat that the spins carry is left out, and so is their scattering of phonons. That scattering would lower the lattice's part, above all where the spins are disordered. In our test at 300 K, MnF₂, MnO and MnTe, and NiO and Fe₂O₃ with a U, came out at 0.7 to 1.4 times their measured conductivities, but Cr₂O₃ at 3.4 times.", "The conductivity would be 28% higher without four-phonon scattering, and unchanged in the relaxation-time approximation.", "Our own correction for the longest sound waves, which phono3py's mesh samples poorly, gives 11% of the conductivity.", "The grains' walls are taken to scatter every phonon. The conductivity in grains includes 0.47 W/(m K) of tunnelling, which was calculated again with the walls' scattering added to the modes' widths. The values by axis within one grain include tunnelling.", "Tunnelling isn't calculated again for the mean values without four-phonon scattering and with one isotope of each element, but is held at 0.47 W/(m K).", "By the fitted force constants, the lowest optical mode at Γ is 59 cm⁻¹, moving the atoms mostly perpendicular to c, with 64% of its kinetic energy on Sr (50% on Sr2 and 14% on Sr1), 21% on Mn and 15% on O (13% on O2); and the lowest mode of the waves that double the cell, at Z, is 29 cm⁻¹, moving the atoms mostly perpendicular to c, with 64% of its kinetic energy on Sr (38% on Sr1 and 26% on Sr2), 19% on Mn and 17% on O (11% on O2). Under 40 cm⁻¹ the fit can be off by tens of cm⁻¹, and can hide a weak instability. A mode can be low because its atoms are heavy, so these shares needn't show which atom is held most loosely.", "At 300 K its phonons are strongly damped. Heat then also shifts their frequencies, which is left out, and can change the value by a third or more.", "A separate calculation of its harmonic spectrum, by frozen waves, found no imaginary mode at its own wavevectors."]}, "run_times": {"this_property": ["Drawing of randomly displaced supercells: 2 s on 4 vCPUs (AMD EPYC).", "r²SCAN+U single point, 42 runs (spin-polarised): from 43 s (112 atoms, 3 k-points) to 14 min (140 atoms, 20 k-points) on 16 vCPUs, summing to 93 min.", "PBEsol+U single point, 2 runs (28 atoms, 32 k-points, spin-polarised): 23 to 25 s each on 4 vCPUs (AMD EPYC).", "PBEsol+U single point (28 atoms, 100 k-points, spin-polarised): 13 s on 16 vCPUs (AMD EPYC).", "PBEsol+U search for the lowest filling of the orbitals (28 atoms, 8 k-points, spin-polarised, light settings): 15 s on 4 vCPUs (AMD EPYC).", "PBEsol+U relaxation (28 atoms, 32 k-points, spin-polarised, 6 steps): 19 s on 16 vCPUs (AMD EPYC).", "PBEsol+U single point with band energies, 2 runs (28 atoms, 100 k-points, spin-polarised): 16 s (bands at 15 k-points) and 41 s (bands at 39 k-points) on 16 vCPUs.", "PBEsol+U DFPT permittivity and Born charges with their ground state (28 atoms, 64 k-points, further k-points of its own for the field's response, spin-polarised): 80 s on 16 vCPUs (AMD EPYC).", "phono3py and FourPhonon, phonon Boltzmann transport with three-phonon scattering and randomly sampled four-phonon processes, after a fit of force constants to given forces (14 atoms, 507 three-phonon q-points): 2.5 min on 16 vCPUs (AMD EPYC).", "Together these used 26 vCPU-hours."]}}